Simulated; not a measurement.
{"formula": "Sr3GeO5", "space_group": "P4/ncc", "property": "point defect", "of": {"defect": "interstitial Ge"}, "method": {"name": "HSE06 supercell at one k-point, with the atoms held where r²SCAN left them after a search in PBEsol, and corrected for its size", "program": "VASP 6.6.1, with our DFT code for the band gap and the permittivities, and pydefect 0.10.1 for the correction"}, "notes": ["Charges from +4 to −2 were calculated, in a supercell of 72 atoms whose images lie 10.0 Å apart. There, at one mean-value k-point, away from Γ, VASP relaxed 26 defect structures with PBEsol, and then, with r²SCAN, the best at each charge that the defect held. A relaxation stops, often at its first step in the second functional, once it is predicted to gain under 4 meV more in the first or 8 meV in the second, and that gain is counted. One that runs out of steps may have up to 50 meV left. The size correction (after Kumagai and Oba) uses a static permittivity of 11.0 to 14.0 by axis.", "Each charge's spin was chosen at a k-point that splits degenerate levels, and in PBEsol unless another came close there, so a higher one may be the true one. Only its likeliest places were calculated, so a lower one may have been missed. Only the nearest neighbours are listed, so longer bonds may be left out.", "The remaining notes are on the crystal's structure and ground state.", "The gap in r²SCAN is typically 20 to 30% too narrow, by our tests."], "caution": "Some of these results are doubtful; see the notes after them.", "values": {"host_band_gap_eV": 4.62, "stable_charges": [4, 2, 0, -1, -2], "transition_levels": [{"charges": "+4/+2", "above_valence_band_eV": 1.49, "below_conduction_band_eV": 3.14}, {"charges": "+2/0", "above_valence_band_eV": 2.82, "below_conduction_band_eV": 1.81}, {"charges": "0/-1", "above_valence_band_eV": 3.99, "below_conduction_band_eV": 0.63}, {"charges": "-1/-2", "above_valence_band_eV": 3.99, "below_conduction_band_eV": 0.63}]}, "structure": {"origin_choice": 2, "cell": {"a": 7.073, "c": 11.117}, "sites": [["Sr", "4c", 0.25, 0.25, -0.0114], ["Sr", "8f", 0.0559, 0.9441, 0.25], ["Ge", "4b", 0.75, 0.25, 0], ["O", "4c", 0.25, 0.25, 0.2079], ["O", "16g", 0.163, 0.5755, 0.4023]], "relaxed_in": "r²SCAN", "starting_structure": "a calculated one from the Materials Project"}, "ground_state": {"method": "r²SCAN", "program": "our DFT code", "energy_above_hull_meV_per_atom": 6, "magnetic_order": "none"}, "notes_on_the_results": {"notes": ["VASP then ran HSE06 on seven of the defect's structures and on the perfect cell, with the atoms held. Those are the states that were stable in r²SCAN or might become so, and the hybrid hasn't tested any other charge. The valence-band top is the perfect cell's highest level, moved by r²SCAN's step from its k-point to the true top, and the gap of 4.6 eV is HSE06's by our DFT code.", "As the Fermi level rises through the gap, the defect's charge goes from +4 to +2, then 0, then −1, then −2. (+4/+2) lies 1.49 eV above the valence-band top and 3.14 eV below the conduction-band bottom. It takes more than one electron at once (negative U), and there the charge +3 lies 0.67 eV higher. (+2/0) lies 2.82 eV above the valence-band top and 1.81 eV below the conduction-band bottom. It takes more than one electron at once (negative U), and there the charge +1 lies 0.12 eV higher. (0/−1) lies 3.99 eV above the valence-band top and 0.63 eV below the conduction-band bottom. (−1/−2) lies 3.99 eV above the valence-band top and 0.63 eV below the conduction-band bottom.", "Counting from the valence-band top, the study from r²SCAN's energies, in the same gap, has (+4/+2) at 1.37 eV; (+2/0) at 2.76 eV; (0/−1) at 3.93 eV; (−1/−2) at 3.94 eV.", "At a charge of +2, it has 3 O at 1.81 to 1.98 Å, and one Sr atom has moved 1.4 Å away from it. At a charge of 0, it has 2 O at 1.87 Å, and 2 Sr atoms have moved 0.8 to 0.9 Å away from it. At a charge of +4, it has 5 O at 1.74 to 1.97 Å, and 2 O atoms have moved 0.8 to 1.1 Å towards it. At a charge of −1, with one unpaired electron and 31% of the atoms' spin on one Ge, it has 2 O at 1.86 to 1.89 Å, and 2 Sr atoms have moved 0.8 to 0.9 Å away from it. At a charge of −2, it has 1 O at 1.87 Å, and one O atom has moved 1.4 Å off its site.", "The charge −1 is stable by only 0.01 eV, which is within this method's error, so it may not be stable at all. HSE06 often makes so wide a gap too narrow, by a few tenths of an eV or, in the widest, by over 2 eV, so levels may lie further from one edge or both than is given, and one just inside the true gap may be missed.", "The remaining notes are on the crystal's structure and ground state.", "The crystal's relaxation moved far from the starting structure."], "on_the_method": {"known_error": "This sort of defect wasn't checked systematically, but donors' levels deeper than 0.1 eV were 0.3 eV from measured ones on average, and anion vacancies' 0.5 eV."}}, "run_times": {"this_property": ["Our DFT code, r²SCAN single point (36 atoms, 16 k-points): 11 s on 4 vCPUs (AMD EPYC).", "Our DFT code, HSE06 single point with band energies (36 atoms, 18 k-points, bands at 1 k-point): 2.1 min on 16 vCPUs (AMD EPYC).", "Our DFT code, r²SCAN single point with band energies (36 atoms, 32 k-points, bands at 4 k-points): 17 s on 4 vCPUs (AMD EPYC).", "Our DFT code, r²SCAN DFPT Γ-point phonons, permittivity and Born charges with their ground state (36 atoms, 16 k-points, further k-points of its own for the field's response): 82 s on 16 vCPUs (AMD EPYC).", "pydefect, finite-size charge corrections, 34 runs: 2 s each on 4 vCPUs, summing to 68 s.", "Its runs, timed or not, include those on the perfect crystal, and the semilocal search for the defect's structures."]}}